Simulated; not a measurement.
{"formula": "ZnCoP2O7", "space_group": "P2_1/c", "property": "refractive index and optical absorption", "method": {"name": "r²SCAN+U by independent particles, moved to HSE06's gap, without excitons, local fields, phonons or spin–orbit coupling", "program": "dft", "known_error": "We have no test on magnets, and in our tests on 54 other crystals with direct gaps over 1.2 eV, it missed the refractive index measured below the gap by 3% on average."}, "notes": ["In a magnet one shift for all transitions is crude, and those within an ion's own shell, which colour many such crystals, are missing.", "The onsets share the error of HSE06's gap. In our tests on 44 magnetic insulators of 3d metals, HSE06 missed the measured gap, mostly an edge of absorption, by 0.7 eV on average, and was usually too wide.", "Coordinates of k are in the reciprocal axes of the conventional cell.", "The remaining notes are on the crystal's structure and ground state.", "In our tests on oxides, the gap in r²SCAN with a U missed measured ones by 0.5 eV on average, and was about as often too wide as too narrow.", "r²SCAN+U can choose the wrong magnetic order, or give one to a crystal that really has none."], "caution": "The crystal's structure or ground state is in some doubt; see the notes after the results.", "values": {"refractive_index_at_long_wavelengths": 1.7, "electronic_permittivity": 2.89, "refractive_index_at_589_nm": 1.72, "refractive_index_at_589_nm_by_polarisation": {"perpendicular to the ab plane": 1.7, "along a": 1.72, "along b": 1.73}, "birefringence_at_long_wavelengths": 0.036, "birefringence_at_589_nm": 0.038, "abbe_number": 66, "onset_of_direct_absorption_at_1_per_μm_eV": 5.02, "onset_above_band_gap_eV": 0.12, "onset_of_direct_absorption_at_10_per_μm_eV": 7.15, "direct_absorption_at_589_nm_per_μm": 0, "efficiency_of_an_ideal_solar_cell_0.5_μm_thick_by_direct_absorption_percent": 0.0}, "structure": {"cell": {"a": 6.991, "b": 8.36, "c": 9.011, "beta": 113.16}, "sites": [["Zn", "4e", 0.1947, 0.058, 0.3161], ["Co", "4e", 0.2685, 0.0737, 0.8926], ["P", "4e", 0.0321, 0.7236, 0.9681], ["P", "4e", 0.4385, 0.7318, 0.258], ["O", "4e", 0.0179, 0.0899, 0.6566], ["O", "4e", 0.0543, 0.6135, 0.3997], ["O", "4e", 0.1237, 0.2317, 0.4515], ["O", "4e", 0.2493, 0.6692, 0.0999], ["O", "4e", 0.3803, 0.2398, 0.2965], ["O", "4e", 0.385, 0.61, 0.8097], ["O", "4e", 0.474, 0.5985, 0.3818]], "relaxed_in": "r²SCAN+U (U = 2.3 eV on Co)", "starting_structure": "a calculated one from the Materials Project"}, "ground_state": {"method": "r²SCAN+U", "program": "dft", "energy_above_hull_meV_per_atom": 0, "magnetic_order": "antiferromagnetic"}, "notes_on_the_results": {"notes": ["Every transition is moved up by 1.15 eV, which makes the least direct gap 4.91 eV, as in HSE06. That is also its band gap, to within 0.02 eV.", "The transition across r²SCAN+U's least direct gap, at the zone-boundary point k = (0.5, 0, 0), is forbidden or nearly so: its Kane energy 2|p|²/m is under 0.01 eV. No transition at that point up to 3.0 eV higher has a mean Kane energy of 1 eV.", "Some polarisation reaches 1 per μm at 5.00 eV, and each has done so by 5.47 eV. But they don't all reach it at once until 5.94 eV.", "The remaining notes are on the crystal's structure and ground state.", "Learned potentials relaxed some other structures of this formula and put them higher, and DFT didn't calculate them, so one may still be lower."]}, "run_times": {"this_property": ["HSE06 single point with band energies (44 atoms, 12 k-points, bands at 6 k-points, spin-polarised): 2.9 min on 16 vCPUs (AMD EPYC).", "r²SCAN+U single point with independent-particle optics, 2 runs (44 atoms, 72 k-points, spin-polarised): 3.2 min (1 k-point for the optics, 89 empty bands) and 50 min (133 empty bands) on 16 vCPUs (AMD EPYC).", "Together these used 15 vCPU-hours."]}}